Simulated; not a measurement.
{"formula": "SrCaTeSe", "space_group": "R3m", "property": "point defect", "of": {"defect": "Se vacancy"}, "method": {"name": "DD-RSH-CAM supercell at one k-point, with the atoms held where r²SCAN+rVV10 left them after a search in PBEsol, and corrected for its size", "program": "VASP 6.6.1, with our DFT code for the band gap and the permittivities, and pydefect 0.10.1 for the correction", "known_error": "Seven anion vacancies' levels were 0.2 eV from measured ones on average."}, "notes": ["Charges from +2 to 0 were calculated, in a supercell of 48 atoms whose images lie 11.8 Å apart. There, at one mean-value k-point, away from Γ, VASP relaxed seven defect structures with PBEsol, and then, with r²SCAN+rVV10, the best at each charge that the defect held. A relaxation stops, often at its first step in the second functional, once it is predicted to gain under 4 meV more in the first or 8 meV in the second, and that gain is counted. One that runs out of steps may have up to 50 meV left. The size correction (after Kumagai and Oba) uses a static permittivity of 10.8 to 10.9 by axis.", "The remaining notes are on the crystal's structure and ground state.", "The gap in r²SCAN+rVV10 is typically 20 to 30% too narrow, by our tests.", "With spin–orbit coupling a gap in r²SCAN+rVV10 is usually too narrow, so it needn't be nearer the real one than the gap without."], "caution": "Some of these results are doubtful; see the notes after them.", "values": {"host_band_gap_eV": 2.91, "stable_charges": [2, 1, 0], "further_charges_may_be_stable": true, "transition_levels": [{"charges": "+2/+1", "above_valence_band_eV": 1.21, "below_conduction_band_eV": 1.7}, {"charges": "+1/0", "above_valence_band_eV": 2.13, "below_conduction_band_eV": 0.78}]}, "structure": {"cell": {"a": 4.442, "c": 21.86}, "sites": [["Sr", "3a", 0, 0, 0], ["Ca", "3a", 0, 0, 0.4895], ["Te", "3a", 0, 0, 0.2401], ["Se", "3a", 0, 0, 0.7486]], "relaxed_in": "r²SCAN+rVV10", "starting_structure": "a calculated one from the Alexandria database"}, "ground_state": {"method": "r²SCAN+rVV10", "program": "our DFT code", "energy_above_hull_meV_per_atom": 42, "magnetic_order": "none"}, "notes_on_the_results": {"notes": ["VASP then ran DD-RSH-CAM on three of the defect's structures and on the perfect cell, with the atoms held. Those are the states that were stable in r²SCAN or might become so, and the hybrid hasn't tested any other charge. The valence-band top is the perfect cell's highest level, moved by r²SCAN's step from its k-point to the true top, and the gap of 2.9 eV is DD-RSH-CAM's by our DFT code. These values leave out spin–orbit coupling, which narrows the ground state's gap by 0.24 eV. DD-RSH-CAM's share of exact exchange falls from 100% at short range to 19% at long range, which is the inverse of the crystal's electronic permittivity, and is half way between at 0.4 Å.", "As the Fermi level rises through the gap, the defect's charge goes from +2 to +1, then 0. (+2/+1) lies 1.21 eV above the valence-band top and 1.70 eV below the conduction-band bottom. (+1/0) lies 2.13 eV above the valence-band top and 0.78 eV below the conduction-band bottom. No negative state was found to be stable in the gap.", "Counting from the valence-band top, the study from r²SCAN+rVV10's energies, in HSE06's gap of 2.4 eV, has (+2/+1) at 0.83 eV; (+1/0) at 1.86 eV. That puts (+2/+1) 1.59 eV and (+1/0) 0.55 eV below HSE06's conduction-band bottom.", "At a charge of +2, its 3 nearest Ca (at first 3.04 Å away) move about 0.3 Å outwards, and its 3 nearest Sr (at first 3.13 Å away) move about 0.25 Å outwards. At a charge of +1, with one unpaired electron and 56% of the atoms' spin on three Sr and three Ca, its 3 nearest Ca (at first 3.04 Å away) move about 0.15 Å outwards, and its 3 nearest Sr (at first 3.13 Å away) move about 0.05 Å outwards. At a charge of 0, its 3 nearest Ca (at first 3.04 Å away) move by under 0.05 Å on average, and its 3 nearest Sr (at first 3.13 Å away) move about 0.05 Å inwards.", "No run was made at a negative charge, since the search stops where PBEsol shows no level of the defect's own for more electrons, so such a state isn't ruled out."]}, "run_times": {"this_property": ["Our DFT code, r²SCAN DFPT permittivity and Born charges with their ground state (4 atoms, 108 k-points, further k-points of its own for the field's response): 37 s on 4 vCPUs (AMD EPYC).", "Our DFT code, RPA@r²SCAN dielectric matrix at one q-point with its ground state (4 atoms, 4 k-points, 1,118 empty bands, 150 eV screening cutoff): 5 s on 16 vCPUs (AMD EPYC).", "Our DFT code, DD-RSH-CAM single point (4 atoms, 108 k-points): 13 s on 16 vCPUs (AMD EPYC).", "Our DFT code, r²SCAN single point, 2 runs (4 atoms): 6 s (108 k-points) and 10 s (338 k-points) on 4 vCPUs (AMD EPYC).", "Our DFT code, r²SCAN single point with band energies, 2 runs (4 atoms, 108 k-points): 8 s (bands at 8 k-points) and 13 s (bands at 69 k-points) on 4 vCPUs (AMD EPYC).", "Our DFT code, HSE06 single point (4 atoms, 108 k-points): 14 s on 16 vCPUs (AMD EPYC).", "Our DFT code, r²SCAN single point with band energies (4 atoms, 196 k-points, bands at 4 k-points): 7 s on 4 vCPUs (AMD EPYC).", "Our DFT code, r²SCAN DFPT Γ-point phonons, permittivity and Born charges with their ground state (4 atoms, 108 k-points, further k-points of its own for the field's response): 47 s on 4 vCPUs (AMD EPYC).", "pydefect, finite-size charge corrections, 8 runs: 2 to 3 s each on 4 vCPUs, summing to 19 s.", "Its runs, timed or not, include those on the perfect crystal, and the semilocal search for the defect's structures."]}}